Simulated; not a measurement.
{"formula": "C10H16Cl5Cu3N4Se2", "space_group": "C2/c", "property": "Bader charges", "method": {"name": "r²SCAN+rVV10, with Bader's analysis of the density", "program": "our DFT code", "known_error": "In our tests on over 100 crystals, our DFT code's and VASP's mean charges of an element differed by 0.01 e in the median, and by about 0.3 e at most, in perchlorates, where our DFT code's match a calculation with all the electrons."}, "notes": ["Sites are numbered by element in the order of the structure's list, and are given only where an element's atoms differ by 0.05 e or more.", "A Bader charge is not an oxidation state: in a salt it's usually smaller, and in an alloy it also counts how the atoms share the space.", "Our own script averages the atoms' charges, and gives any maximum of the density on a bond between two like atoms of a non-metal or metalloid to those atoms.", "The remaining notes are on the crystal's structure and ground state.", "r²SCAN binds monovalent Cu in halides too weakly against divalent Cu and the metal, by 0.3 to 0.5 eV for each Cu atom in our tests against measurement. So it makes the real CuCl, CuBr and CuI unstable, and halides with less Cu too stable.", "r²SCAN+rVV10 puts Cu's and Ag's filled d levels too high, so such a compound's gap is typically 0.6 to 1.1 eV too narrow, and can close."], "structure": {"cell": {"a": 12.184, "b": 12.176, "c": 13.733, "beta": 108.87}, "sites": [["N", "8f", 0.1527, 0.2237, 0.3014], ["N", "8f", 0.1771, 0.1284, 0.1765], ["H", "8f", 0.0352, 0.2935, 0.3667], ["H", "8f", 0.1222, 0.1839, 0.4378], ["H", "8f", 0.1384, 0.0662, 0.0289], ["H", "8f", 0.1344, 0.0315, 0.6242], ["H", "8f", 0.1827, 0.3169, 0.4349], ["H", "8f", 0.1953, 0.3818, 0.2548], ["H", "8f", 0.2282, 0.2603, 0.0969], ["H", "8f", 0.2294, 0.4819, 0.8822], ["Cu", "4e", 0, 0.7483, 0.25], ["Cu", "8f", 0.0009, 0.4316, 0.9081], ["C", "8f", 0.1212, 0.2561, 0.3909], ["C", "8f", 0.1464, 0.1212, 0.2622], ["C", "8f", 0.1805, 0.0389, 0.1076], ["C", "8f", 0.1881, 0.295, 0.2402], ["C", "8f", 0.2036, 0.2352, 0.162], ["Se", "8f", 0.0994, 0.0067, 0.8141], ["Cl", "4e", 0, 0.502, 0.25], ["Cl", "8f", 0.0062, 0.239, 0.9067], ["Cl", "8f", 0.152, 0.4988, 0.5462]], "relaxed_in": "r²SCAN+rVV10", "starting_structure": "a measured one from the Crystallography Open Database"}, "values": {"mean_charges_e": {"N": -1.32, "H": 0.1, "Cu": 0.63, "C": 0.46, "Se": 0.23, "Cl": -0.66}, "charges_of_unlike_sites_e": {"H1": 0.08, "H2": 0.07, "H3": 0.08, "H4": 0.08, "H5": 0.09, "H6": 0.16, "H7": 0.15, "H8": 0.09, "Cu1": 0.57, "Cu2": 0.66, "C1": 0.31, "C2": 0.85, "C3": 0.29, "C4": 0.43, "C5": 0.42, "Cl1": -0.7, "Cl2": -0.65, "Cl3": -0.66}, "mean_basin_volumes_Å3": {"N": 11.4, "H": 6.0, "Cu": 15.3, "C": 9.4, "Se": 26.3, "Cl": 29.5}}, "ground_state": {"method": "r²SCAN+rVV10", "program": "our DFT code", "energy_above_hull_meV_per_atom": 262, "magnetic_order": "none"}, "run_times": {"this_property": ["Our DFT code, r²SCAN+rVV10 single point with Bader charges (80 atoms, 45 k-points): 83 s on 16 vCPUs (AMD EPYC)."]}}